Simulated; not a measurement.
{"formula": "ScZr2Ga6", "space_group": "P6/mmm", "property": "electric field gradients and quadrupole couplings", "method": {"name": "r²SCAN", "program": "dft", "known_error": "In our tests on 74 crystals, 83 quadrupole couplings of various elements lay typically 10% from the measured ones, and within 25% four times in five, though small ones can be far off."}, "notes": ["The gradients are for atoms at rest. Vzz is the tensor's principal value of largest size. A coupling is the size of eQVzz/h, for the isotope's tabulated quadrupole moment Q (Stone, IAEA, INDC(NDS)-0833, 2021)."], "caution": "Some of these results are doubtful; see the notes after them.", "values": {"sites": {"Sc": {"Vzz_1e21_V_per_m2": -0.57, "asymmetry": 0.0, "isotope": "45Sc", "quadrupole_coupling_size_MHz": 3.05, "highest_NQR_line_MHz": 0.654}, "Zr": {"Vzz_1e21_V_per_m2": -1.72, "asymmetry": 0.0, "isotope": "91Zr", "quadrupole_coupling_size_MHz": 7.32, "highest_NQR_line_MHz": 2.19}, "Ga": {"Vzz_1e21_V_per_m2": 0.59, "asymmetry": 0.22, "Vzz_axis": "along c", "isotope": "69Ga", "quadrupole_coupling_size_MHz": 2.46, "highest_NQR_line_MHz": 1.24}}}, "structure": {"cell": {"a": 7.099, "c": 3.677}, "sites": [["Sc", "1a", 0, 0, 0], ["Zr", "2c", "1/3", "2/3", 0], ["Ga", "6k", 0.3335, 0, 0.5]], "relaxed_in": "r²SCAN", "starting_structure": "a calculated one from the Alexandria database"}, "ground_state": {"method": "r²SCAN", "program": "dft", "energy_above_hull_meV_per_atom": 61, "magnetic_order": "none"}, "notes_on_the_results": {"notes": ["By Löwdin's projections, Ga's p orbital along the axis of Vzz holds 0.87 electrons, and the two across it 0.79 each on average. These counts move charge from anions to cations, so they compare only between sites with like neighbours, and to about 0.03 electron. In our tests an imbalance of under 0.2 electron followed the gradient poorly.", "At Sc and Zr, a coarser mesh of k-points may change the gradient by up to a quarter, or by 0.04 × 10²¹ V/m² where it is small."]}, "run_times": {"this_property": ["r²SCAN single point with electric field gradients (9 atoms, 3,168 k-points): 8 s on 16 vCPUs (AMD EPYC).", "r²SCAN single point with electric field gradients (9 atoms, 1,377 k-points): 15 s on 4 vCPUs (AMD EPYC).", "r²SCAN single point (9 atoms, 686 k-points): 26 s on 4 vCPUs (Intel Xeon).", "Together these used 4.9 vCPU-minutes."]}}